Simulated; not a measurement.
{"material": "Ru₂B₃ on GaAs(001)", "family": "metallic compounds on III–V and II–VI semiconductors", "design": {"semiconductor": "GaAs", "face": "(001)", "contact": "Ru2B3"}, "name": "Ru₂B₃ on GaAs(001)", "semiconductor": "GaAs", "semiconductor_face": "(001)", "contact": "Ru2B3", "contact_structure": "relaxed from COD 1510952", "contact_space_group": "P6_3/mmc", "spin": "none, so any magnetic order is left out", "terminating_element": null, "segregated_element": null, "method": "Periodic cells of alternating semiconductor and contact, each with two interfaces and its own orientation of the contact, which takes the strain. The learned potential PET-MAD chose each cell's endings and arrangement. Our DFT code then relaxed all but the semiconductor's middle in r²SCAN (PAW, 480 eV). A barrier joins r²SCAN's Fermi level to the bulk's HSE06 band edges through the electrostatic potential in that middle, with spin–orbit coupling in the valence edge. It and the interface energy are means of the cell's two interfaces. The interface energy is against the bulk semiconductor and the strained contact, whose strain energy is the learned potential's, at the chemical potentials given, which are in the middle of any range that is left free, and against the pure element for any added atoms. That with no reservoir has each cell at the potentials that favour it least, of those that the two crystals allow. A relaxation has settled once its forces are under 0.12 eV/Å and the next step promises under 0.03 eV, or once they are under 0.35 eV/Å and two steps have gained under 0.03 eV.", "check_against_measurements": {"summary": "This method failed its comparison with measurements on such contacts. Against 47 published barriers of cleanly laid contacts on III–V crystals, nearly all pure metals and two on an antimony-covered face, it was 0.30 eV off (root mean square), and 0.19 eV too low on average. The difference between two contacts on one crystal was 0.22 eV off, which is worse than the 0.17 eV of predicting none, though the difference between two semiconductors under one metal did beat that. These compounds, the ordered alloys and interface energies are unchecked. So these values are this method's, and aren't known to be a real contact's.", "properties": {}}, "notes": ["with one cell, the barrier is that of the arrangement found, and another search could give a different one", "arsenic's chemical potential is against its layers as r²SCAN relaxed them, which lie much further apart than in grey arsenic", "every interface is clean and at 0 K; the search lets the outer 3 to 4 Å of each crystal mix, which for a reactive metal can take up most or all of the contact, as that may be only 11 Å thick", "the search is short and can miss the lowest arrangement, and the barriers have no image lowering or band bending", "the k-mesh is shifted to leave out the zone's centre, so states at a band's very edge aren't sampled; a negative barrier means that the Fermi level lies in the band, and its size is rough", "VASP supplied the band edges' small steps from the k-mesh to the true extrema, and the spin–orbit shift"], "caution": "Some of these results are doubtful; see the notes after them.", "electron_barrier_eV": 0.7, "hole_barrier_eV": 0.53, "hse06_band_gap_eV": 1.23, "interface_energy_J_per_m2": 1.49, "interface_energy_with_no_reservoir_J_per_m2": 1.97, "values_are": "means over the cells", "cells_without_a_result": 0, "barrier_standard_error_eV": 0.14, "barrier_standard_error_is": "from the 0.14 eV by which such a contact's cells usually scatter", "chemical_potentials_against_the_elements_eV": {"Ga": -0.45, "As": -0.45, "Ru": -0.45, "B": -0.3}, "cells": [{"contact_face": "(0001)", "contact_strains_percent": [3.1, -0.8], "area_angstrom2": 112.5, "formula": "As63B120Ga58Ru90", "electron_barrier_eV": 0.7, "hole_barrier_eV": 0.53, "interface_energy_J_per_m2": 1.49, "rough_electron_barriers_at_the_semiconductors_upper_and_lower_faces_from_the_field_in_its_middle_eV": [0.64, 0.76], "k_mesh": [4, 2, 1], "largest_force_eV_per_angstrom": 0.069, "relaxation_settled": true, "thickest_mixed_layer_angstrom": 0.0, "contact_atoms": 210, "contact_atoms_over_3.6_angstrom_from_the_semiconductors": 165, "structure_from_the_learned_potential": {"lattice_angstrom": [[4.01, 8.019, 0.0], [-12.029, 4.01, 0.0], [4.57, 0.109, 42.624]], "species": ["B", "B", "B", "B", "B", "B", "B", "B", "B", "B", "B", "B", "B", "B", "B", "B", "B", "B", "B", "B", "B", "B", "B", "B", "B", "B", "B", "B", "B", "B", "Ru", "Ru", "Ru", "Ru", "Ru", "Ru", "Ru", "Ru", "Ru", "Ru", "Ru", "Ru", "Ru", "Ru", "Ru", "As", "As", "As", "Ga", "As", "Ga", "As", "As", "Ga", "Ga", "Ga", "Ga", "Ga", "Ga", "As", "As", "As", "As", "As", "As", "As", "Ga", "Ga", "Ga", "Ga", "Ga", "Ga", "Ga", "As", "As", "As", "As", "As", "As", "As", "Ga", "Ga", "Ga", "Ga", "Ga", "Ga", "Ga", "As", "As", "As", "As", "As", "As", "As", "Ga", "Ga", "Ga", "Ga", "Ga", "Ga", "Ga", "As", "As", "As", "As", "As", "As", "As", "Ga", "Ga", "Ga", "Ga", "Ga", "Ga", "Ga", "As", "As", "As", "As", "As", "As", "As", "Ga", "Ga", "Ga", "Ga", "Ga", "Ga", "Ga", "As", "As", "As", "As", "As", "As", "As", "Ga", "Ga", "Ga", "Ga", "Ga", "Ga", "Ga", "As", "As", "As", "As", "As", "As", "As", "Ga", "Ga", "Ga", "Ga", "Ga", "Ga", "Ga", "As", "As", "As", "As", "As", "As", "As", "Ga", "As", "Ru", "Ru", "Ru", "Ru", "Ru", "Ru", "Ru", "Ru", "Ru", "Ru", "Ru", "Ru", "Ru", "Ru", "Ru", "B", "B", "B", "B", "B", "B", "B", "B", "B", "B", "B", "B", "B", "B", "B", "B", "B", "B", "B", "B", "B", "B", "B", "B", "B", "B", "B", "B", "B", "B", "Ru", "Ru", "Ru", "Ru", "Ru", "Ru", "Ru", "Ru", "Ru", "Ru", "Ru", "Ru", "Ru", "Ru", "Ru", "B", "B", "B", "B", "B", "B", "B", "B", "B", "B", "B", "B", "B", "B", "B", "Ru", "Ru", "Ru", "Ru", "Ru", "Ru", "Ru", "Ru", "Ru", "Ru", "Ru", "Ru", "Ru", "Ru", "Ru", "B", "B", "B", "B", "B", "B", "B", "B", "B", "B", "B", "B", "B", "B", "B", "B", "B", "B", "B", "B", "B", "B", "B", "B", "B", "B", "B", "B", "B", "B", "Ru", "Ru", "Ru", "Ru", "Ru", "Ru", "Ru", "Ru", "Ru", "Ru", "Ru", "Ru", "Ru", "Ru", "Ru", "B", "B", "B", "B", "B", "B", "B", "B", "B", "B", "B", "B", "B", "B", "B", "Ru", "Ru", "Ru", "Ru", "Ru", "Ru", "Ru", "Ru", "Ru", "Ru", "Ru", "Ru", "Ru", "Ru", "Ru"], "cartesian_positions_angstrom": [[-0.5, 9.085, -15.039], [-9.05, 3.243, -15.034], [-3.444, 8.824, -15.032], [-6.369, 8.571, -15.026], [-3.185, 3.758, -15.023], [-7.977, 11.018, -15.027], [-4.802, 6.147, -15.022], [-10.631, 5.651, -15.016], [-9.319, 8.318, -15.012], [-0.231, 4.049, -15.008], [1.121, 6.697, -15.009], [-1.563, 1.348, -15.011], [-6.124, 3.48, -15.004], [-7.716, 5.905, -14.994], [-1.849, 6.413, -14.994], [-7.885, 9.309, -14.247], [-3.075, 2.041, -14.24], [-0.166, 2.338, -14.231], [-4.993, 9.544, -14.235], [-3.407, 7.125, -14.228], [-10.564, 3.951, -14.223], [-0.422, 7.383, -14.218], [-2.035, 9.769, -14.213], [-6.326, 6.895, -14.211], [-1.792, 4.706, -14.2], [-4.731, 4.458, -14.204], [-9.23, 6.646, -14.194], [-7.645, 4.226, -14.191], [1.17, 4.987, -14.187], [2.527, 7.697, -14.192], [-6.402, 8.597, -12.922], [-6.129, 3.438, -12.922], [-8.984, 3.205, -12.918], [-0.456, 9.115, -12.914], [-9.243, 8.389, -12.901], [-3.257, 3.687, -12.898], [-7.944, 10.993, -12.904], [-4.844, 6.162, -12.901], [-1.524, 1.406, -12.897], [-3.5, 8.836, -12.898], [-0.26, 3.989, -12.886], [-10.652, 5.676, -12.88], [1.145, 6.673, -12.88], [-7.691, 5.941, -12.866], [-1.897, 6.42, -12.818], [-0.366, 7.391, -11.052], [-3.561, 7.135, -11.008], [-0.068, 2.426, -10.956], [-10.457, 4.052, -10.943], [-7.786, 9.476, -10.94], [-1.876, 4.708, -10.915], [-3.972, 10.197, -10.866], [-4.021, 2.422, -10.874], [-9.093, 6.715, -10.799], [-6.216, 5.989, -10.594], [1.849, 5.99, -10.312], [-2.026, 1.843, -9.55], [-6.003, 2.189, -9.398], [-5.865, 9.718, -9.333], [-10.005, 7.969, -8.744], [-1.994, 7.953, -8.546], [-1.984, 4.082, -8.528], [-10.083, 3.973, -8.496], [-6.023, 4.366, -8.494], [2.003, 7.766, -8.464], [-5.994, 7.57, -8.422], [0.07, 3.968, -7.184], [-8.069, 8.003, -7.163], [-4.023, 4.109, -7.094], [-8.004, 4.094, -7.093], [-0.033, 7.994, -7.08], [-3.948, 7.984, -7.068], [3.973, 7.966, -7.055], [-0.002, 1.994, -5.697], [0.017, 5.97, -5.689], [-8.061, 6.054, -5.654], [-8.014, 9.971, -5.671], [-4.0, 2.032, -5.709], [-3.984, 6.033, -5.612], [-4.022, 10.049, -5.707], [-6.015, 10.024, -4.253], [-10.024, 6.015, -4.253], [-6.015, 2.005, -4.253], [-6.015, 6.015, -4.253], [2.005, 6.015, -4.253], [-2.005, 2.005, -4.253], [-2.005, 6.015, -4.253], [-10.024, 4.01, -2.835], [2.005, 4.01, -2.835], [-6.015, 4.01, -2.835], [-6.015, 8.019, -2.835], [2.005, 8.019, -2.835], [-2.005, 4.01, -2.835], [-2.005, 8.019, -2.835], [-4.01, 8.019, -1.418], [-8.019, 4.01, -1.418], [0.0, 8.019, -1.418], [-4.01, 4.01, -1.418], [-8.019, 8.019, -1.418], [0.0, 0.0, -1.418], [0.0, 4.01, -1.418], [-4.01, 10.024, 0.0], [-8.019, 6.015, 0.0], [-4.01, 2.005, 0.0], [-4.01, 6.015, 0.0], [-8.019, 10.024, 0.0], [0.0, 2.005, 0.0], [0.0, 6.015, 0.0], [-2.005, 6.015, 1.418], [-6.015, 2.005, 1.418], [2.005, 6.015, 1.418], [-2.005, 2.005, 1.418], [-6.015, 6.015, 1.418], [-6.015, 10.024, 1.418], [-10.024, 6.015, 1.418], [-2.005, 8.019, 2.835], [-6.015, 4.01, 2.835], [2.005, 8.019, 2.835], [-2.005, 4.01, 2.835], [-6.015, 8.019, 2.835], [-10.024, 4.01, 2.835], [2.005, 4.01, 2.835], [0.0, 4.01, 4.253], [0.0, 8.019, 4.253], [-8.019, 8.019, 4.253], [0.0, 0.0, 4.253], [-4.01, 4.01, 4.253], [-4.01, 8.019, 4.253], [-8.019, 4.01, 4.253], [0.007, 6.024, 5.652], [-3.989, 2.015, 5.691], [-8.012, 10.011, 5.663], [-0.006, 2.007, 5.669], [-4.02, 6.011, 5.681], [-4.01, 10.026, 5.69], [-8.043, 6.008, 5.69], [2.01, 6.019, 7.06], [-1.987, 6.053, 7.065], [-6.0, 2.073, 7.096], [-6.029, 9.971, 7.108], [-10.063, 6.025, 7.115], [-6.034, 5.972, 7.098], [-1.975, 2.011, 7.124], [-10.098, 3.976, 8.492], [-1.972, 8.077, 8.472], [-1.936, 4.069, 8.498], [2.079, 7.978, 8.518], [1.926, 4.059, 8.521], [-6.061, 7.935, 8.535], [-6.012, 4.024, 8.62], [-3.99, 8.002, 9.857], [0.062, 8.07, 9.862], [-8.126, 7.967, 9.924], [-8.165, 4.012, 9.954], [-3.861, 4.1, 9.969], [-8.0, 11.938, 10.048], [-0.022, 4.09, 10.05], [-3.435, 2.026, 11.277], [-4.396, 9.946, 11.314], [-8.803, 6.012, 11.384], [-0.023, 1.996, 11.434], [-3.378, 6.163, 11.448], [-7.905, 9.853, 11.495], [-0.062, 6.215, 11.511], [-5.93, 2.472, 11.622], [-6.122, 5.647, 11.66], [-6.276, 9.222, 13.496], [-1.767, 6.887, 13.491], [-10.55, 6.176, 13.492], [-1.474, 1.921, 13.509], [-9.152, 8.936, 13.531], [-4.685, 6.683, 13.558], [-0.13, 4.594, 13.542], [-8.941, 3.77, 13.558], [-3.099, 4.331, 13.561], [1.129, 7.182, 13.549], [-7.648, 6.427, 13.563], [-7.907, 11.508, 13.549], [-6.018, 4.072, 13.58], [-3.378, 9.439, 13.574], [-4.374, 1.679, 13.574], [1.433, 3.881, 14.792], [-1.805, 8.665, 14.815], [-7.674, 8.165, 14.819], [-1.547, 3.597, 14.814], [0.057, 1.198, 14.812], [-4.759, 8.412, 14.841], [-6.352, 10.847, 14.83], [1.144, 8.918, 14.836], [2.71, 6.558, 14.837], [-4.486, 3.33, 14.869], [-7.415, 3.074, 14.872], [-9.036, 5.46, 14.859], [-0.219, 6.255, 14.855], [-3.146, 5.991, 14.871], [-6.095, 5.76, 14.918], [-6.274, 9.133, 15.625], [-1.747, 6.985, 15.629], [-10.562, 6.191, 15.623], [-1.488, 1.899, 15.628], [-0.13, 4.547, 15.628], [-8.957, 3.777, 15.644], [-9.227, 8.853, 15.631], [-3.076, 4.293, 15.644], [-7.899, 11.541, 15.632], [1.196, 7.254, 15.642], [-3.33, 9.375, 15.664], [-4.417, 1.617, 15.665], [-4.685, 6.733, 15.678], [-7.627, 6.469, 15.679], [-6.015, 4.038, 15.698], [1.119, 8.936, 17.043], [-1.554, 3.589, 17.028], [-4.491, 3.324, 17.056], [-7.438, 3.059, 17.053], [-0.22, 6.26, 17.028], [-3.157, 5.999, 17.041], [-6.1, 5.741, 17.067], [-9.044, 5.469, 17.04], [0.046, 1.195, 17.02], [-1.82, 8.664, 17.044], [-4.762, 8.414, 17.047], [-7.701, 8.154, 17.034], [1.388, 3.861, 17.024], [-6.369, 10.819, 17.026], [2.72, 6.538, 17.032], [-4.405, 1.633, 18.446], [-3.066, 4.309, 18.442], [-6.01, 4.042, 18.456], [-8.955, 3.779, 18.442], [-1.731, 6.979, 18.44], [-4.671, 6.721, 18.45], [-7.62, 6.458, 18.447], [-10.558, 6.186, 18.432], [-1.466, 1.905, 18.433], [-3.334, 9.389, 18.447], [-6.279, 9.131, 18.439], [-9.219, 8.859, 18.434], [-0.127, 4.575, 18.431], [-7.884, 11.532, 18.43], [1.206, 7.247, 18.436], [1.121, 8.942, 19.854], [-1.552, 3.596, 19.848], [-4.492, 3.329, 19.86], [-7.434, 3.064, 19.859], [-0.216, 6.268, 19.849], [-3.156, 6.003, 19.855], [-6.097, 5.739, 19.863], [-9.039, 5.471, 19.852], [0.05, 1.192, 19.844], [-1.819, 8.675, 19.854], [-4.76, 8.412, 19.856], [-7.703, 8.146, 19.851], [1.387, 3.866, 19.846], [-6.366, 10.818, 19.849], [2.723, 6.538, 19.85], [-4.412, 1.638, 21.241], [-3.076, 4.311, 21.242], [-6.016, 4.046, 21.244], [-8.957, 3.779, 21.24], [-1.739, 6.984, 21.239], [-4.68, 6.719, 21.244], [-7.621, 6.452, 21.242], [-10.562, 6.183, 21.236], [-1.473, 1.904, 21.237], [-3.342, 9.392, 21.242], [-6.284, 9.125, 21.24], [-9.226, 8.857, 21.238], [-0.136, 4.578, 21.236], [-7.889, 11.529, 21.237], [1.2, 7.25, 21.238], [1.13, 8.948, 22.02], [-1.543, 3.602, 22.018], [-4.483, 3.337, 22.023], [-7.423, 3.071, 22.022], [-0.206, 6.276, 22.018], [-3.147, 6.01, 22.021], [-6.087, 5.745, 22.025], [-9.028, 5.477, 22.019], [0.06, 1.197, 22.016], [-1.81, 8.683, 22.02], [-4.75, 8.417, 22.022], [-7.692, 8.15, 22.02], [1.397, 3.871, 22.016], [-6.356, 10.823, 22.018], [2.733, 6.544, 22.019], [-4.402, 1.641, 23.405], [-3.065, 4.315, 23.409], [-6.006, 4.05, 23.408], [-8.948, 3.782, 23.406], [-1.729, 6.987, 23.405], [-4.669, 6.723, 23.412], [-7.611, 6.456, 23.409], [-10.552, 6.185, 23.402], [-1.462, 1.907, 23.405], [-3.333, 9.396, 23.406], [-6.274, 9.128, 23.408], [-9.216, 8.858, 23.408], [-0.127, 4.58, 23.404], [-7.878, 11.53, 23.407], [1.21, 7.252, 23.407], [1.126, 8.944, 24.814], [-1.55, 3.598, 24.818], [-4.484, 3.339, 24.814], [-7.428, 3.075, 24.814], [-0.216, 6.27, 24.815], [-3.151, 6.011, 24.819], [-6.089, 5.75, 24.817], [-9.032, 5.475, 24.815], [0.056, 1.191, 24.816], [-1.815, 8.684, 24.812], [-4.754, 8.42, 24.818], [-7.696, 8.15, 24.82], [1.388, 3.866, 24.815], [-6.358, 10.819, 24.818], [2.727, 6.537, 24.818], [-4.403, 1.641, 26.212], [-3.064, 4.319, 26.227], [-6.0, 4.062, 26.211], [-8.946, 3.785, 26.216], [-1.736, 6.986, 26.216], [-4.664, 6.731, 26.227], [-7.608, 6.459, 26.226], [-10.551, 6.18, 26.213], [-1.466, 1.899, 26.219], [-3.33, 9.404, 26.217], [-6.272, 9.128, 26.223], [-9.22, 8.856, 26.223], [-0.138, 4.571, 26.219], [-7.88, 11.516, 26.222], [1.203, 7.24, 26.22]]}, "structure_relaxed_in_r2scan": {"lattice_angstrom": [[4.01, 8.019, 0.0], [-12.029, 4.01, 0.0], [4.556, 0.086, 42.565]], "species": ["B", "B", "B", "B", "B", "B", "B", "B", "B", "B", "B", "B", "B", "B", "B", "B", "B", "B", "B", "B", "B", "B", "B", "B", "B", "B", "B", "B", "B", "B", "Ru", "Ru", "Ru", "Ru", "Ru", "Ru", "Ru", "Ru", "Ru", "Ru", "Ru", "Ru", "Ru", "Ru", "Ru", "As", "As", "As", "Ga", "As", "Ga", "As", "As", "Ga", "Ga", "Ga", "Ga", "Ga", "Ga", "As", "As", "As", "As", "As", "As", "As", "Ga", "Ga", "Ga", "Ga", "Ga", "Ga", "Ga", "As", "As", "As", "As", "As", "As", "As", "Ga", "Ga", "Ga", "Ga", "Ga", "Ga", "Ga", "As", "As", "As", "As", "As", "As", "As", "Ga", "Ga", "Ga", "Ga", "Ga", "Ga", "Ga", "As", "As", "As", "As", "As", "As", "As", "Ga", "Ga", "Ga", "Ga", "Ga", "Ga", "Ga", "As", "As", "As", "As", "As", "As", "As", "Ga", "Ga", "Ga", "Ga", "Ga", "Ga", "Ga", "As", "As", "As", "As", "As", "As", "As", "Ga", "Ga", "Ga", "Ga", "Ga", "Ga", "Ga", "As", "As", "As", "As", "As", "As", "As", "Ga", "Ga", "Ga", "Ga", "Ga", "Ga", "Ga", "As", "As", "As", "As", "As", "As", "As", "Ga", "As", "Ru", "Ru", "Ru", "Ru", "Ru", "Ru", "Ru", "Ru", "Ru", "Ru", "Ru", "Ru", "Ru", "Ru", "Ru", "B", "B", "B", "B", "B", "B", "B", "B", "B", "B", "B", "B", "B", "B", "B", "B", "B", "B", "B", "B", "B", "B", "B", "B", "B", "B", "B", "B", "B", "B", "Ru", "Ru", "Ru", "Ru", "Ru", "Ru", "Ru", "Ru", "Ru", "Ru", "Ru", "Ru", "Ru", "Ru", "Ru", "B", "B", "B", "B", "B", "B", "B", "B", "B", "B", "B", "B", "B", "B", "B", "Ru", "Ru", "Ru", "Ru", "Ru", "Ru", "Ru", "Ru", "Ru", "Ru", "Ru", "Ru", "Ru", "Ru", "Ru", "B", "B", "B", "B", "B", "B", "B", "B", "B", "B", "B", "B", "B", "B", "B", "B", "B", "B", "B", "B", "B", "B", "B", "B", "B", "B", "B", "B", "B", "B", "Ru", "Ru", "Ru", "Ru", "Ru", "Ru", "Ru", "Ru", "Ru", "Ru", "Ru", "Ru", "Ru", "Ru", "Ru", "B", "B", "B", "B", "B", "B", "B", "B", "B", "B", "B", "B", "B", "B", "B", "Ru", "Ru", "Ru", "Ru", "Ru", "Ru", "Ru", "Ru", "Ru", "Ru", "Ru", "Ru", "Ru", "Ru", "Ru"], "cartesian_positions_angstrom": [[-0.48, 9.092, -15.008], [-9.031, 3.261, -15.012], [-3.425, 8.835, -14.999], [-6.346, 8.587, -15.01], [-3.161, 3.777, -14.996], [-7.964, 11.044, -15.0], [-4.774, 6.166, -14.984], [-10.618, 5.674, -14.98], [-9.305, 8.337, -14.988], [-0.215, 4.075, -14.967], [1.139, 6.71, -14.967], [-1.551, 1.365, -14.974], [-6.099, 3.482, -14.981], [-7.689, 5.924, -14.972], [-1.826, 6.434, -14.948], [-7.868, 9.334, -14.24], [-3.058, 2.052, -14.212], [-0.155, 2.358, -14.199], [-4.98, 9.56, -14.217], [-3.383, 7.134, -14.194], [-10.54, 3.974, -14.189], [-0.402, 7.39, -14.184], [-2.018, 9.78, -14.187], [-6.306, 6.912, -14.192], [-1.777, 4.73, -14.165], [-4.716, 4.473, -14.19], [-9.202, 6.656, -14.176], [-7.614, 4.242, -14.179], [1.192, 5.005, -14.156], [2.534, 7.713, -14.171], [-6.402, 8.624, -12.902], [-6.095, 3.451, -12.876], [-8.96, 3.235, -12.885], [-0.444, 9.144, -12.876], [-9.21, 8.407, -12.859], [-3.26, 3.7, -12.864], [-7.952, 11.008, -12.871], [-4.844, 6.158, -12.844], [-1.511, 1.421, -12.851], [-3.494, 8.87, -12.861], [-0.24, 4.012, -12.834], [-10.629, 5.709, -12.824], [1.179, 6.691, -12.818], [-7.664, 5.946, -12.824], [-1.864, 6.449, -12.778], [-0.355, 7.43, -11.033], [-3.54, 7.155, -11.012], [-0.084, 2.428, -10.93], [-10.473, 4.065, -10.96], [-7.761, 9.444, -10.944], [-1.873, 4.73, -10.918], [-3.998, 10.23, -10.865], [-4.058, 2.476, -10.882], [-9.112, 6.696, -10.824], [-6.23, 5.895, -10.59], [1.904, 6.026, -10.322], [-2.086, 1.85, -9.563], [-6.024, 2.159, -9.409], [-5.828, 9.701, -9.3], [-9.984, 7.989, -8.763], [-2.002, 7.927, -8.538], [-1.982, 4.091, -8.527], [-10.108, 3.964, -8.504], [-6.048, 4.331, -8.481], [1.984, 7.775, -8.459], [-5.992, 7.541, -8.427], [0.09, 3.969, -7.196], [-8.063, 7.996, -7.168], [-4.026, 4.102, -7.096], [-8.028, 4.081, -7.08], [-0.038, 7.99, -7.067], [-3.965, 7.97, -7.066], [3.962, 7.961, -7.048], [-0.004, 1.998, -5.698], [0.012, 5.963, -5.684], [-8.064, 6.05, -5.651], [-8.014, 9.968, -5.667], [-4.006, 2.033, -5.704], [-3.986, 6.025, -5.607], [-4.024, 10.038, -5.701], [-6.015, 10.024, -4.253], [-10.024, 6.015, -4.253], [-6.015, 2.005, -4.253], [-6.015, 6.015, -4.253], [2.005, 6.015, -4.253], [-2.005, 2.005, -4.253], [-2.005, 6.015, -4.253], [-10.024, 4.01, -2.835], [2.005, 4.01, -2.835], [-6.015, 4.01, -2.835], [-6.015, 8.019, -2.835], [2.005, 8.019, -2.835], [-2.005, 4.01, -2.835], [-2.005, 8.019, -2.835], [-4.01, 8.019, -1.418], [-8.019, 4.01, -1.418], [0.0, 8.019, -1.418], [-4.01, 4.01, -1.418], [-8.019, 8.019, -1.418], [0.0, 0.0, -1.418], [0.0, 4.01, -1.418], [-4.01, 10.024, 0.0], [-8.019, 6.015, 0.0], [-4.01, 2.005, 0.0], [-4.01, 6.015, 0.0], [-8.019, 10.024, 0.0], [0.0, 2.005, 0.0], [0.0, 6.015, 0.0], [-2.005, 6.015, 1.418], [-6.015, 2.005, 1.418], [2.005, 6.015, 1.418], [-2.005, 2.005, 1.418], [-6.015, 6.015, 1.418], [-6.015, 10.024, 1.418], [-10.024, 6.015, 1.418], [-2.005, 8.019, 2.835], [-6.015, 4.01, 2.835], [2.005, 8.019, 2.835], [-2.005, 4.01, 2.835], [-6.015, 8.019, 2.835], [-10.024, 4.01, 2.835], [2.005, 4.01, 2.835], [0.0, 4.01, 4.253], [0.0, 8.019, 4.253], [-8.019, 8.019, 4.253], [0.0, 0.0, 4.253], [-4.01, 4.01, 4.253], [-4.01, 8.019, 4.253], [-8.019, 4.01, 4.253], [-0.005, 6.027, 5.654], [-3.996, 2.017, 5.691], [-8.009, 10.014, 5.661], [-0.014, 2.008, 5.676], [-4.025, 6.013, 5.67], [-4.019, 10.029, 5.683], [-8.066, 6.011, 5.678], [2.007, 6.024, 7.046], [-2.006, 6.056, 7.068], [-6.015, 2.083, 7.091], [-6.027, 9.981, 7.116], [-10.073, 6.017, 7.13], [-6.053, 5.987, 7.062], [-1.99, 2.016, 7.135], [-10.095, 3.973, 8.525], [-2.007, 8.084, 8.464], [-1.972, 4.08, 8.516], [2.075, 7.977, 8.509], [1.908, 4.069, 8.506], [-6.076, 7.935, 8.516], [-6.049, 4.061, 8.576], [-4.021, 7.985, 9.871], [0.033, 8.047, 9.825], [-8.138, 7.97, 9.906], [-8.153, 4.017, 10.004], [-3.942, 4.116, 9.964], [-8.017, 11.939, 10.09], [-0.034, 4.096, 10.07], [-3.548, 2.019, 11.225], [-4.466, 9.924, 11.351], [-8.813, 6.063, 11.425], [-0.054, 2.014, 11.431], [-3.322, 6.184, 11.506], [-7.92, 9.815, 11.514], [-0.041, 6.248, 11.532], [-5.983, 2.45, 11.632], [-6.076, 5.68, 11.692], [-6.271, 9.189, 13.509], [-1.757, 6.926, 13.488], [-10.526, 6.177, 13.462], [-1.445, 1.895, 13.518], [-9.147, 8.925, 13.541], [-4.674, 6.676, 13.556], [-0.112, 4.568, 13.531], [-8.931, 3.738, 13.549], [-3.072, 4.31, 13.546], [1.133, 7.174, 13.563], [-7.632, 6.42, 13.559], [-7.902, 11.488, 13.545], [-5.994, 4.051, 13.576], [-3.376, 9.425, 13.565], [-4.348, 1.67, 13.558], [1.45, 3.874, 14.812], [-1.796, 8.676, 14.831], [-7.67, 8.152, 14.844], [-1.528, 3.583, 14.826], [0.07, 1.19, 14.827], [-4.759, 8.394, 14.865], [-6.349, 10.828, 14.839], [1.164, 8.914, 14.862], [2.714, 6.553, 14.86], [-4.468, 3.327, 14.877], [-7.401, 3.066, 14.877], [-9.03, 5.444, 14.86], [-0.22, 6.253, 14.863], [-3.132, 5.987, 14.87], [-6.088, 5.762, 14.92], [-6.271, 9.116, 15.64], [-1.742, 6.989, 15.63], [-10.556, 6.181, 15.616], [-1.483, 1.886, 15.644], [-0.121, 4.539, 15.63], [-8.95, 3.772, 15.645], [-9.22, 8.842, 15.653], [-3.062, 4.289, 15.646], [-7.893, 11.54, 15.639], [1.195, 7.252, 15.663], [-3.332, 9.364, 15.678], [-4.405, 1.611, 15.678], [-4.677, 6.723, 15.685], [-7.623, 6.457, 15.686], [-6.004, 4.028, 15.699], [1.131, 8.934, 17.053], [-1.536, 3.586, 17.025], [-4.476, 3.32, 17.052], [-7.422, 3.057, 17.047], [-0.213, 6.256, 17.025], [-3.141, 5.993, 17.036], [-6.09, 5.735, 17.063], [-9.036, 5.462, 17.036], [0.063, 1.197, 17.02], [-1.807, 8.663, 17.044], [-4.751, 8.408, 17.052], [-7.688, 8.149, 17.037], [1.401, 3.853, 17.024], [-6.359, 10.817, 17.021], [2.734, 6.536, 17.033], [-4.41, 1.626, 18.452], [-3.066, 4.3, 18.441], [-6.011, 4.035, 18.452], [-8.956, 3.771, 18.44], [-1.734, 6.971, 18.441], [-4.671, 6.711, 18.447], [-7.625, 6.447, 18.444], [-10.559, 6.176, 18.442], [-1.468, 1.896, 18.441], [-3.336, 9.38, 18.448], [-6.279, 9.124, 18.443], [-9.225, 8.849, 18.437], [-0.127, 4.566, 18.435], [-7.888, 11.528, 18.433], [1.2, 7.239, 18.441], [1.129, 8.939, 19.843], [-1.543, 3.593, 19.834], [-4.484, 3.327, 19.845], [-7.425, 3.061, 19.842], [-0.21, 6.264, 19.834], [-3.148, 6.0, 19.841], [-6.089, 5.736, 19.848], [-9.03, 5.469, 19.838], [0.059, 1.189, 19.832], [-1.812, 8.672, 19.841], [-4.753, 8.408, 19.845], [-7.693, 8.142, 19.838], [1.396, 3.862, 19.833], [-6.359, 10.814, 19.832], [2.73, 6.535, 19.835], [-4.41, 1.632, 21.224], [-3.072, 4.305, 21.224], [-6.014, 4.041, 21.226], [-8.956, 3.772, 21.219], [-1.737, 6.978, 21.222], [-4.677, 6.713, 21.227], [-7.619, 6.447, 21.224], [-10.559, 6.176, 21.219], [-1.47, 1.897, 21.221], [-3.341, 9.386, 21.224], [-6.283, 9.119, 21.222], [-9.223, 8.85, 21.22], [-0.133, 4.569, 21.221], [-7.887, 11.522, 21.218], [1.202, 7.243, 21.219], [1.135, 8.941, 22.014], [-1.537, 3.594, 22.01], [-4.478, 3.332, 22.016], [-7.418, 3.066, 22.014], [-0.202, 6.267, 22.008], [-3.141, 6.003, 22.014], [-6.082, 5.74, 22.019], [-9.022, 5.47, 22.012], [0.067, 1.189, 22.007], [-1.805, 8.677, 22.013], [-4.745, 8.412, 22.017], [-7.687, 8.143, 22.011], [1.403, 3.862, 22.008], [-6.35, 10.816, 22.008], [2.739, 6.536, 22.007], [-4.403, 1.635, 23.394], [-3.065, 4.309, 23.398], [-6.007, 4.048, 23.398], [-8.95, 3.777, 23.394], [-1.729, 6.98, 23.394], [-4.669, 6.718, 23.401], [-7.612, 6.452, 23.399], [-10.552, 6.177, 23.393], [-1.461, 1.896, 23.395], [-3.335, 9.392, 23.395], [-6.277, 9.121, 23.396], [-9.216, 8.851, 23.396], [-0.126, 4.571, 23.395], [-7.879, 11.522, 23.393], [1.21, 7.244, 23.393], [1.134, 8.933, 24.791], [-1.539, 3.587, 24.791], [-4.476, 3.336, 24.793], [-7.423, 3.075, 24.792], [-0.201, 6.266, 24.794], [-3.14, 6.006, 24.794], [-6.082, 5.752, 24.801], [-9.022, 5.472, 24.801], [0.068, 1.177, 24.798], [-1.807, 8.678, 24.794], [-4.748, 8.418, 24.797], [-7.689, 8.145, 24.803], [1.402, 3.862, 24.797], [-6.35, 10.813, 24.794], [2.737, 6.532, 24.794], [-4.402, 1.635, 26.183], [-3.059, 4.312, 26.199], [-6.005, 4.06, 26.193], [-8.954, 3.778, 26.191], [-1.73, 6.979, 26.188], [-4.663, 6.725, 26.204], [-7.611, 6.457, 26.207], [-10.554, 6.171, 26.189], [-1.466, 1.88, 26.195], [-3.334, 9.402, 26.189], [-6.277, 9.122, 26.2], [-9.219, 8.855, 26.203], [-0.131, 4.566, 26.195], [-7.883, 11.5, 26.198], [1.212, 7.234, 26.195]]}}], "notes_on_the_results": {"notes": ["in cell 1 the two interfaces together are rich in the semiconductor's anions, as the search could choose among a face's endings and add atoms; a real contact with fewer to draw on could have another barrier", "the search could add or remove atoms at the chemical potentials given, as if from a reservoir, and the interface energy includes what that gained; had the two crystals been their only source, with pure elements left over, the same cells would give 1.97 J/m², or less if those elements reacted in turn", "the calculated gap is 0.2 to 0.4 eV narrower than the measured one"]}, "run_times": ["structure search with the learned potential PET-MAD, 3 runs (254 to 339 atoms): 1,451 to 2,882 s each on 16 vCPUs (AMD EPYC).", "r²SCAN relaxation in our DFT code (331 atoms): 448 s on 60 vCPUs (AMD EPYC).", "r²SCAN single point in our DFT code (331 atoms): 986 s on 60 vCPUs (AMD EPYC)."]}